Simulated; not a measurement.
{"formula": "AgAl8", "space_group": "I4/mmm", "property": "Bader charges", "method": {"name": "r²SCAN, with Bader's analysis of the density", "program": "our DFT code", "known_error": "In our tests on over 100 crystals, our DFT code's and VASP's mean charges of an element differed by 0.01 e in the median, and by about 0.3 e at most, in perchlorates, where our DFT code's match a calculation with all the electrons."}, "notes": ["Sites are numbered by element in the order of the structure's list, and are given only where an element's atoms differ by 0.05 e or more.", "A Bader charge is not an oxidation state: in a salt it's usually smaller, and in an alloy it also counts how the atoms share the space.", "Our own script averages the atoms' charges, and gives any maximum of the density on a bond between two like atoms of a non-metal or metalloid to those atoms.", "Electrons between the atoms, as in an electride, count as an atom's unless the density has a maximum there."], "structure": {"cell": {"a": 8.53, "c": 3.989}, "sites": [["Ag", "2a", 0, 0, 0], ["Al", "8h", 0.3331, 0.3331, 0], ["Al", "8i", 0.3335, 0, 0]], "relaxed_in": "r²SCAN", "starting_structure": "a calculated one from the Alexandria database"}, "values": {"mean_charges_e": {"Ag": -1.22, "Al": 0.15}, "charges_of_unlike_sites_e": {"Al1": 0.12, "Al2": 0.19}, "mean_basin_volumes_Å3": {"Ag": 21.9, "Al": 15.4}}, "ground_state": {"method": "r²SCAN", "program": "our DFT code", "energy_above_hull_meV_per_atom": 35, "magnetic_order": "none"}, "run_times": {"this_property": ["Our DFT code, r²SCAN single point with Bader charges (9 atoms, 648 k-points): 15 s on 4 vCPUs (AMD EPYC)."]}}